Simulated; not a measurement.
{"formula": "Mn3Rh4Zn", "space_group": "Pmmm", "property": "magnetic moments under pressure", "method": {"name": "r²SCAN, from cells of slightly less and more volume with the shape and atoms relaxed, at 0 K", "program": "dft", "known_error": "In our tests of r²SCAN on three strongly magnetic metals, the net moment's fall with pressure was within 12% of the measured one in two of them, but three times too small in YFe₂, and in 29 crystals whose d ln m/d ln V was 1 or more, another meta-GGA found no magnetic order in half, and typically differed by a factor of two in the rest."}, "notes": ["r²SCAN can give V, Cr or Mn moments that are too large, or that the real metal lacks, and may then make it far too soft. In one test, on ten metals in which a third or more of the atoms were of those elements and had at least 1 μB, three bulk moduli were 24 to 43% below the measured ones, and the rest within 18%.", "The remaining notes are on the crystal's structure and ground state.", "r²SCAN can give a metal moments that are too large, or that the real one lacks, and can choose the wrong order.", "r²SCAN's large moments on Mn made several metals' volumes over 5% too large in our tests."], "structure": {"cell": {"a": 3.043, "b": 4.236, "c": 8.523}, "sites": [["Mn", "1a", 0, 0, 0], ["Mn", "2r", 0, 0.5, 0.2508], ["Rh", "1f", 0.5, 0.5, 0], ["Rh", "1h", 0.5, 0.5, 0.5], ["Rh", "2s", 0.5, 0, 0.2521], ["Zn", "1c", 0, 0, 0.5]], "relaxed_in": "r²SCAN", "starting_structure": "a calculated one from the Alexandria database"}, "values": {"log_moment_slope_with_log_volume": 0.46, "hydrostatic_bulk_modulus_GPa": 182}, "ground_state": {"method": "r²SCAN", "program": "dft", "energy_above_hull_meV_per_atom": 3, "magnetic_order": "antiferromagnetic"}, "notes_on_the_results": {"notes": ["With 2% less and more volume (steps of 0.02 in ln V), and the shape and atoms relaxed, in the same magnetic order, the pressure changes by +3.83 and −3.44 GPa, which is a bulk modulus of 182 GPa. Each 1% of volume changes a by 0.31%, b by 0.34% and c by 0.35%.", "The integral of the spin density's size, which is 1.70 μB per atom, changes by −0.91% when squeezed and by +0.94% when stretched, so d ln m/d ln V is 0.46."]}, "run_times": {"this_property": ["r²SCAN relaxation in a fixed cell, 6 runs (16 atoms, 384 k-points, spin-polarised): from 27 s (3 steps) to 74 s (2 steps) on 16 vCPUs, summing to 4.7 min."]}}